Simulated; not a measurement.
{"series": "Wet etching of SiH₂(OH)–GeH₃, with 3 further water molecules", "what_changes": "the etchant", "about": "These values are gathered from the members' own records, and the series may have further members that aren't given here. A pair of members is compared in the methods that have both. The methods disagree on it if two put it in opposite orders, each by more than any stated margin, and it's otherwise too close to tell if one is within that margin. Signs are counted likewise. A percentage is null where the mean size is within the margin. Agreement between methods doesn't show that they're right.", "quantities": [{"quantity": "the free energy of the whole reaction with the neutral reagent, between separate molecules with no explicit water at 25 °C, in kJ/mol", "methods_and_checks": ["Each cluster is a free molecule, whose name gives the bond that breaks after a dash, or as atoms 1 and 2 of its SMILES, and one step's rate isn't a film's etch rate. The functionals' values are def2-TZVPD single points by PySCF 2.15.1, in SMD water unless another continuum is named, on B3LYP-D4's structures, which a learned potential proposed, and with B3LYP-D4's vibrations. Any CCSD(T) is Psi4 1.11's DLPNO, with MP2's correction to the basis limit and ωB97M-V's solvation. The separate reactants are the cluster alone, and the etchant with its waters, each at 1 mol/L but for water, which is pure.", "Against eight measured equilibria, ωB97M-V's net reactions are 28 kJ/mol (109%) too favourable for the four in which HF replaces a borate's OH, and 6 (47%) off on average for the rest.", {"for": ["HF"], "about": "Against the NBS tables (Wagman et al., J. Phys. Chem. Ref. Data 11, Suppl. 2, 1982), ωB97M-V in SMD hydrates a lone HF 14 kJ/mol (43%) too weakly, and a water 4 kJ/mol (16%) too strongly, which by itself makes the side with HF too high."}], "members": [{"member": "water", "ωB97M-V": -102.4, "PBE0-D3(BJ)": -85.8, "r²SCAN-D4": -98.0, "LC-ωPBE-D3(BJ)": -93.4, "CCSD(T)": -98.4, "ωB97M-V in C-PCM": -106.4}, {"member": "HF", "ωB97M-V": -136.2, "PBE0-D3(BJ)": -117.9, "r²SCAN-D4": -133.3, "LC-ωPBE-D3(BJ)": -126.2, "CCSD(T)": -132.5, "ωB97M-V in C-PCM": -137.8}, {"member": "H₂O₂, as an oxidant", "ωB97M-V": -461.5, "PBE0-D3(BJ)": -439.8, "r²SCAN-D4": -451.2, "LC-ωPBE-D3(BJ)": -454.2, "CCSD(T)": -468.3, "ωB97M-V in C-PCM": -458.6}, {"member": "peracetic acid, as an oxidant", "ωB97M-V": -464.9, "PBE0-D3(BJ)": -440.8, "r²SCAN-D4": -445.0, "LC-ωPBE-D3(BJ)": -458.6, "CCSD(T)": -468.9, "ωB97M-V in C-PCM": -460.0}, {"member": "H₂SO₅, as an oxidant", "ωB97M-V": -483.7, "PBE0-D3(BJ)": -461.8, "r²SCAN-D4": -465.8, "LC-ωPBE-D3(BJ)": -479.9, "CCSD(T)": -488.1, "ωB97M-V in C-PCM": -479.9}], "agreement": {"margin": 4.0, "all methods": {"on_each_member's_sign": {"agree": 5, "disagree": 0}, "on_each_pair's_order": {"agree": 9, "disagree": 1}}, "PBE0-D3(BJ) against ωB97M-V": {"on_each_member's_sign": {"agree": 5, "disagree": 0}, "on_each_pair's_order": {"agree": 9, "disagree": 0, "too_close_to_tell": 1}, "mean_difference": 20.5, "mean_absolute_difference_as_percent_of_the_mean_size": 6.2, "mean_absolute_difference_in_changes_between_members_as_percent_of_their_mean_size": 1.7}, "r²SCAN-D4 against ωB97M-V": {"on_each_member's_sign": {"agree": 5, "disagree": 0}, "on_each_pair's_order": {"agree": 9, "disagree": 0, "too_close_to_tell": 1}, "mean_difference": 11.1, "mean_absolute_difference_as_percent_of_the_mean_size": 3.4, "mean_absolute_difference_in_changes_between_members_as_percent_of_their_mean_size": 4.4}, "LC-ωPBE-D3(BJ) against ωB97M-V": {"on_each_member's_sign": {"agree": 5, "disagree": 0}, "on_each_pair's_order": {"agree": 9, "disagree": 0, "too_close_to_tell": 1}, "mean_difference": 7.28, "mean_absolute_difference_as_percent_of_the_mean_size": 2.2, "mean_absolute_difference_in_changes_between_members_as_percent_of_their_mean_size": 1.4}, "CCSD(T) against ωB97M-V": {"on_each_member's_sign": {"agree": 5, "disagree": 0}, "on_each_pair's_order": {"agree": 9, "disagree": 0, "too_close_to_tell": 1}, "mean_difference": -1.5, "mean_absolute_difference_as_percent_of_the_mean_size": 1.4, "mean_absolute_difference_in_changes_between_members_as_percent_of_their_mean_size": 2.7}, "ωB97M-V in C-PCM against ωB97M-V": {"on_each_member's_sign": {"agree": 5, "disagree": 0}, "on_each_pair's_order": {"agree": 9, "disagree": 0, "too_close_to_tell": 1}, "mean_difference": 1.2, "mean_absolute_difference_as_percent_of_the_mean_size": 1.0, "mean_absolute_difference_in_changes_between_members_as_percent_of_their_mean_size": 2.1}}}, {"quantity": "the free-energy barrier at 25 °C, in kJ/mol, as the largest rise from the separate reactants, their complex or an intermediate", "methods_and_checks": ["Each cluster is a free molecule, whose name gives the bond that breaks after a dash, or as atoms 1 and 2 of its SMILES, and one step's rate isn't a film's etch rate. The functionals' values are def2-TZVPD single points by PySCF 2.15.1, in SMD water unless another continuum is named, on B3LYP-D4's structures, which a learned potential proposed, and with B3LYP-D4's vibrations. Any CCSD(T) is Psi4 1.11's DLPNO, with MP2's correction to the basis limit and ωB97M-V's solvation. The separate reactants are the cluster alone, and the etchant with its waters, each at 1 mol/L but for water, which is pure. Every method's barrier is along the path whose top is the lowest found by ωB97M-V, though it may start from a minimum beside that path, and every method's highest free energy is on that same path, which needn't be the lowest by the other methods. These calculations missed their check against measurements. ωB97M-V's barriers are 13 kJ/mol (17%) off on average for molecules in water, and order 49 of 53 clearly different pairs rightly, but its differences are about as far off as the measured ones are large. Against films' etch rates it's 27 kJ/mol (30%) off for Si, Ge and their compounds, and 44 (54%) too low for metals' oxides. It orders only 24 of 35 clear pairs of films rightly, and wrongly makes nitride faster than silica in dilute HF, and Ge slower than Si in H₂O₂.", {"for": ["OH⁻", "H₃O⁺ (hydrolysis)", "water, helped by H₃PO₄", "water, helped by NH₃", "OH⁻ with N(CH₃)₄⁺"], "about": "Water's own path also runs in such a bath, so a barrier above water's doesn't mean that this etchant slows the step."}, {"for": ["H₃O⁺ (hydrolysis)"], "about": "H₃O⁺ has to stay beside the bond, and one of its own few waters attacks, so its barrier is probably higher than in a bath. "}, {"for": ["HF with H₃O⁺", "F⁻ with NH₄⁺", "HF₂⁻ with NH₄⁺", "OH⁻ with N(CH₃)₄⁺", "H₂O₂ with HF, as an oxidant", "H₂O₂ with F⁻, as an oxidant", "H₂O₂ with NH₃, as an oxidant", "H₂O₂ with HCl, as an oxidant", "peracetic acid with HF, as an oxidant", "H₂SO₅, as an oxidant"], "about": "The etchant's parts start together, and the cost of bringing them together from a dilute bath is left out."}, {"for": ["H₂O₂, as an oxidant", "HO₂⁻, as an oxidant", "peracetic acid, as an oxidant", "H₂O₂ with HF, as an oxidant", "H₂O₂ with F⁻, as an oxidant", "H₂O₂ with NH₃, as an oxidant", "H₂O₂ with HCl, as an oxidant", "peracetic acid with HF, as an oxidant", "H₂SO₅, as an oxidant"], "about": "In our oxidations by peroxides, ωB97M-V is on average 14 kJ/mol (about 12% of the barrier) above CCSD(T) at 100 highest saddles whose O–O is over 1.7 Å, by up to 49, but on average level with it at 292 shorter ones. So a barrier with a long O–O is probably too high, and its choice between two mechanisms with unlike O–O lengths is unreliable."}, {"for": ["H₂O₂, as an oxidant", "HO₂⁻, as an oxidant", "peracetic acid, as an oxidant", "H₂O₂ with HF, as an oxidant", "H₂O₂ with F⁻, as an oxidant", "H₂O₂ with NH₃, as an oxidant", "H₂O₂ with HCl, as an oxidant", "peracetic acid with HF, as an oxidant", "H₂SO₅, as an oxidant", "ClO⁻, as an oxidant"], "about": "The products' complex is the lowest oxidised form that was found, which may lie further steps beyond the last saddle."}, {"for": ["ClO⁻, as an oxidant"], "about": "The search sought only the transfer of the oxidant's O, and not of its Cl, which may be much faster."}], "members": [{"member": "OH⁻", "note": "Associative.", "ωB97M-V": 59.2, "PBE0-D3(BJ)": 63.0, "r²SCAN-D4": 57.3, "LC-ωPBE-D3(BJ)": 62.3, "CCSD(T)": 69.0, "ωB97M-V in C-PCM": 54.8}, {"member": "H₃O⁺ (hydrolysis)", "note": "Direct.", "PBE0-D3(BJ)": 130.6, "r²SCAN-D4": 126.3, "LC-ωPBE-D3(BJ)": 149.2, "CCSD(T)": 140.4, "ωB97M-V in C-PCM": 148.0}, {"member": "HF", "note": "Associative.", "ωB97M-V": 59.9, "PBE0-D3(BJ)": 64.7, "r²SCAN-D4": 59.7, "LC-ωPBE-D3(BJ)": 81.9, "CCSD(T)": 69.8, "ωB97M-V in C-PCM": 69.6}, {"member": "F⁻", "note": "Associative. Its record lists a doubt.", "ωB97M-V": 31.6, "PBE0-D3(BJ)": 37.3, "r²SCAN-D4": 30.6, "CCSD(T)": 35.4, "ωB97M-V in C-PCM": 29.9}, {"member": "HF₂⁻", "note": "Associative.", "ωB97M-V": 60.0, "PBE0-D3(BJ)": 58.1, "r²SCAN-D4": 50.9, "LC-ωPBE-D3(BJ)": 78.4, "CCSD(T)": 72.1, "ωB97M-V in C-PCM": 55.9}, {"member": "HF with H₃O⁺", "note": "Associative. Its zero leaves out the coming together of HF and H₃O⁺ from a dilute bath, whose free energy is +21 kJ/mol by ωB97M-V at 1 mol/L, from three waters round each.", "ωB97M-V": 83.8, "PBE0-D3(BJ)": 89.6, "r²SCAN-D4": 84.8, "LC-ωPBE-D3(BJ)": 103.6, "ωB97M-V in C-PCM": 103.8}, {"member": "F⁻ with NH₄⁺", "note": "Associative. Its zero leaves out the coming together of F⁻ and NH₄⁺ from a dilute bath, whose free energy is −6 kJ/mol by ωB97M-V at 1 mol/L, from three waters round each.", "ωB97M-V": 49.4, "PBE0-D3(BJ)": 52.0, "r²SCAN-D4": 49.9, "LC-ωPBE-D3(BJ)": 73.9, "ωB97M-V in C-PCM": 45.1}, {"member": "HF₂⁻ with NH₄⁺", "note": "Associative. Its zero leaves out the coming together of HF₂⁻ and NH₄⁺ from a dilute bath, whose free energy is +11 kJ/mol by ωB97M-V at 1 mol/L, from three waters round each.", "ωB97M-V": 57.3, "PBE0-D3(BJ)": 52.9, "r²SCAN-D4": 51.5, "LC-ωPBE-D3(BJ)": 70.0, "ωB97M-V in C-PCM": 65.3}, {"member": "water, helped by H₃PO₄", "note": "Direct.", "ωB97M-V": 98.2, "PBE0-D3(BJ)": 97.0, "r²SCAN-D4": 92.9, "LC-ωPBE-D3(BJ)": 114.4, "ωB97M-V in C-PCM": 106.4}, {"member": "water, helped by NH₃", "note": "Associative.", "ωB97M-V": 49.0, "PBE0-D3(BJ)": 44.1}, {"member": "OH⁻ with N(CH₃)₄⁺", "note": "Associative. Its zero leaves out the coming together of C₄H₁₂N⁺ and OH⁻ from a dilute bath, whose free energy is +6 kJ/mol by ωB97M-V at 1 mol/L, from three waters round each.", "ωB97M-V": 50.5, "PBE0-D3(BJ)": 51.7, "r²SCAN-D4": 52.7, "LC-ωPBE-D3(BJ)": 49.2, "ωB97M-V in C-PCM": 53.4}, {"member": "NH₂O⁻", "note": "Associative.", "ωB97M-V": 30.6, "PBE0-D3(BJ)": 33.7, "r²SCAN-D4": 30.9, "LC-ωPBE-D3(BJ)": 30.7, "ωB97M-V in C-PCM": 37.7}, {"member": "H₂O₂, as an oxidant", "note": "Oxidation in several steps.", "ωB97M-V": 89.5, "PBE0-D3(BJ)": 79.6, "r²SCAN-D4": 65.3, "LC-ωPBE-D3(BJ)": 108.4, "ωB97M-V in C-PCM": 88.3}, {"member": "HO₂⁻, as an oxidant", "note": "Oxidation in several steps.", "ωB97M-V": 34.2, "PBE0-D3(BJ)": 40.9, "r²SCAN-D4": 37.4, "LC-ωPBE-D3(BJ)": 55.3, "CCSD(T)": 38.7, "ωB97M-V in C-PCM": 31.1}, {"member": "peracetic acid, as an oxidant", "note": "Oxidation in several steps.", "ωB97M-V": 81.2, "PBE0-D3(BJ)": 69.8, "r²SCAN-D4": 57.3, "LC-ωPBE-D3(BJ)": 102.1, "ωB97M-V in C-PCM": 85.6}, {"member": "H₂O₂ with HF, as an oxidant", "note": "Oxidation in several steps. Its zero leaves out the coming together of HF and H₂O₂ from a dilute bath, whose free energy is +10 kJ/mol by ωB97M-V at 1 mol/L, from three waters round each.", "ωB97M-V": 89.0, "PBE0-D3(BJ)": 77.6, "r²SCAN-D4": 51.1, "LC-ωPBE-D3(BJ)": 103.1, "ωB97M-V in C-PCM": 90.7}, {"member": "H₂O₂ with F⁻, as an oxidant", "note": "Oxidation in several steps. Its zero leaves out the coming together of F⁻ and H₂O₂ from a dilute bath, whose free energy is −6 kJ/mol by ωB97M-V at 1 mol/L, from three waters round each.", "ωB97M-V": 85.0, "PBE0-D3(BJ)": 66.9, "LC-ωPBE-D3(BJ)": 111.5, "ωB97M-V in C-PCM": 69.9}, {"member": "H₂O₂ with NH₃, as an oxidant", "note": "Oxidation in several steps. Its zero leaves out the coming together of NH₃ and H₂O₂ from a dilute bath, whose free energy is +3 kJ/mol by ωB97M-V at 1 mol/L, from three waters round each.", "ωB97M-V": 45.6, "PBE0-D3(BJ)": 35.7, "r²SCAN-D4": 26.1, "LC-ωPBE-D3(BJ)": 65.4, "ωB97M-V in C-PCM": 45.0}, {"member": "H₂O₂ with HCl, as an oxidant", "note": "Oxidation in several steps. Its zero leaves out the coming together of Cl⁻, H₃O⁺ and H₂O₂ from a dilute bath, whose free energy is +42 kJ/mol by ωB97M-V at 1 mol/L, from three waters round each.", "ωB97M-V": 85.7, "PBE0-D3(BJ)": 70.3, "r²SCAN-D4": 47.2, "LC-ωPBE-D3(BJ)": 104.4, "ωB97M-V in C-PCM": 85.5}, {"member": "peracetic acid with HF, as an oxidant", "note": "Oxidation in several steps. Its zero leaves out the coming together of C₂H₄O₃ and HF from a dilute bath, whose free energy is +7 kJ/mol by ωB97M-V at 1 mol/L, from three waters round each.", "ωB97M-V": 81.3, "PBE0-D3(BJ)": 80.0, "LC-ωPBE-D3(BJ)": 97.5, "ωB97M-V in C-PCM": 92.5}, {"member": "H₂SO₅, as an oxidant", "note": "Oxidation in several steps. Its zero leaves out the coming together of HSO₅⁻ and H₃O⁺ from a dilute bath, whose free energy is +20 kJ/mol by ωB97M-V at 1 mol/L, from three waters round each. Its record lists a doubt.", "ωB97M-V": 91.2, "PBE0-D3(BJ)": 76.9, "r²SCAN-D4": 62.1, "LC-ωPBE-D3(BJ)": 109.2, "ωB97M-V in C-PCM": 101.2}, {"member": "ClO⁻, as an oxidant", "note": "Oxidation in one step.", "ωB97M-V": 33.8, "PBE0-D3(BJ)": 37.9, "r²SCAN-D4": 31.4, "LC-ωPBE-D3(BJ)": 41.6, "CCSD(T)": 38.1, "ωB97M-V in C-PCM": 32.5}]}, {"quantity": "the path's highest free energy above the separate reactants at 25 °C, in kJ/mol", "methods_and_checks": ["Each cluster is a free molecule, whose name gives the bond that breaks after a dash, or as atoms 1 and 2 of its SMILES, and one step's rate isn't a film's etch rate. The functionals' values are def2-TZVPD single points by PySCF 2.15.1, in SMD water unless another continuum is named, on B3LYP-D4's structures, which a learned potential proposed, and with B3LYP-D4's vibrations. Any CCSD(T) is Psi4 1.11's DLPNO, with MP2's correction to the basis limit and ωB97M-V's solvation. The separate reactants are the cluster alone, and the etchant with its waters, each at 1 mol/L but for water, which is pure. Every method's barrier is along the path whose top is the lowest found by ωB97M-V, though it may start from a minimum beside that path, and every method's highest free energy is on that same path, which needn't be the lowest by the other methods. These calculations missed their check against measurements. ωB97M-V's barriers are 13 kJ/mol (17%) off on average for molecules in water, and order 49 of 53 clearly different pairs rightly, but its differences are about as far off as the measured ones are large. Against films' etch rates it's 27 kJ/mol (30%) off for Si, Ge and their compounds, and 44 (54%) too low for metals' oxides. It orders only 24 of 35 clear pairs of films rightly, and wrongly makes nitride faster than silica in dilute HF, and Ge slower than Si in H₂O₂.", {"for": ["OH⁻", "H₃O⁺ (hydrolysis)", "water, helped by H₃PO₄", "water, helped by NH₃", "OH⁻ with N(CH₃)₄⁺"], "about": "Water's own path also runs in such a bath, so a barrier above water's doesn't mean that this etchant slows the step."}, {"for": ["H₃O⁺ (hydrolysis)"], "about": "H₃O⁺ has to stay beside the bond, and one of its own few waters attacks, so its barrier is probably higher than in a bath. "}, {"for": ["HF with H₃O⁺", "F⁻ with NH₄⁺", "HF₂⁻ with NH₄⁺", "OH⁻ with N(CH₃)₄⁺", "H₂O₂ with HF, as an oxidant", "H₂O₂ with F⁻, as an oxidant", "H₂O₂ with NH₃, as an oxidant", "H₂O₂ with HCl, as an oxidant", "peracetic acid with HF, as an oxidant", "H₂SO₅, as an oxidant"], "about": "The etchant's parts start together, and the cost of bringing them together from a dilute bath is left out."}, {"for": ["H₂O₂, as an oxidant", "HO₂⁻, as an oxidant", "peracetic acid, as an oxidant", "H₂O₂ with HF, as an oxidant", "H₂O₂ with F⁻, as an oxidant", "H₂O₂ with NH₃, as an oxidant", "H₂O₂ with HCl, as an oxidant", "peracetic acid with HF, as an oxidant", "H₂SO₅, as an oxidant"], "about": "In our oxidations by peroxides, ωB97M-V is on average 14 kJ/mol (about 12% of the barrier) above CCSD(T) at 100 highest saddles whose O–O is over 1.7 Å, by up to 49, but on average level with it at 292 shorter ones. So a barrier with a long O–O is probably too high, and its choice between two mechanisms with unlike O–O lengths is unreliable."}, {"for": ["H₂O₂, as an oxidant", "HO₂⁻, as an oxidant", "peracetic acid, as an oxidant", "H₂O₂ with HF, as an oxidant", "H₂O₂ with F⁻, as an oxidant", "H₂O₂ with NH₃, as an oxidant", "H₂O₂ with HCl, as an oxidant", "peracetic acid with HF, as an oxidant", "H₂SO₅, as an oxidant", "ClO⁻, as an oxidant"], "about": "The products' complex is the lowest oxidised form that was found, which may lie further steps beyond the last saddle."}, {"for": ["ClO⁻, as an oxidant"], "about": "The search sought only the transfer of the oxidant's O, and not of its Cl, which may be much faster."}], "members": [{"member": "OH⁻", "PBE0-D3(BJ)": 45.5, "r²SCAN-D4": 37.2, "LC-ωPBE-D3(BJ)": 50.7, "CCSD(T)": 49.9, "ωB97M-V in C-PCM": 35.6}, {"member": "H₃O⁺ (hydrolysis)", "PBE0-D3(BJ)": 130.6, "r²SCAN-D4": 126.3, "LC-ωPBE-D3(BJ)": 149.2, "CCSD(T)": 140.4, "ωB97M-V in C-PCM": 148.0}, {"member": "HF", "ωB97M-V": 59.9, "PBE0-D3(BJ)": 64.7, "r²SCAN-D4": 59.7, "LC-ωPBE-D3(BJ)": 81.9, "CCSD(T)": 69.8, "ωB97M-V in C-PCM": 69.6}, {"member": "F⁻", "ωB97M-V": 31.6, "PBE0-D3(BJ)": 37.3, "r²SCAN-D4": 30.6, "CCSD(T)": 35.4, "ωB97M-V in C-PCM": 29.9}, {"member": "HF₂⁻", "ωB97M-V": 60.0, "PBE0-D3(BJ)": 58.1, "r²SCAN-D4": 50.9, "LC-ωPBE-D3(BJ)": 78.4, "CCSD(T)": 72.1, "ωB97M-V in C-PCM": 55.9}, {"member": "HF with H₃O⁺", "ωB97M-V": 83.8, "PBE0-D3(BJ)": 89.6, "r²SCAN-D4": 84.8, "LC-ωPBE-D3(BJ)": 103.6, "ωB97M-V in C-PCM": 103.8}, {"member": "F⁻ with NH₄⁺", "ωB97M-V": 49.4, "PBE0-D3(BJ)": 52.0, "r²SCAN-D4": 49.9, "LC-ωPBE-D3(BJ)": 73.9, "ωB97M-V in C-PCM": 45.1}, {"member": "HF₂⁻ with NH₄⁺", "ωB97M-V": 57.3, "PBE0-D3(BJ)": 52.9, "r²SCAN-D4": 51.5, "LC-ωPBE-D3(BJ)": 70.0, "ωB97M-V in C-PCM": 65.3}, {"member": "water, helped by H₃PO₄", "ωB97M-V": 98.2, "PBE0-D3(BJ)": 97.0, "r²SCAN-D4": 92.9, "LC-ωPBE-D3(BJ)": 114.4, "ωB97M-V in C-PCM": 106.4}, {"member": "water, helped by NH₃", "ωB97M-V": 49.0, "PBE0-D3(BJ)": 44.1}, {"member": "OH⁻ with N(CH₃)₄⁺", "ωB97M-V": 27.4, "PBE0-D3(BJ)": 27.2, "r²SCAN-D4": 27.6, "LC-ωPBE-D3(BJ)": 27.9, "ωB97M-V in C-PCM": 26.4}, {"member": "NH₂O⁻", "ωB97M-V": 22.2, "PBE0-D3(BJ)": 22.4, "r²SCAN-D4": 18.2, "LC-ωPBE-D3(BJ)": 26.3, "ωB97M-V in C-PCM": 19.8}, {"member": "H₂O₂, as an oxidant", "ωB97M-V": 89.5, "PBE0-D3(BJ)": 79.6, "r²SCAN-D4": 65.3, "LC-ωPBE-D3(BJ)": 108.4, "ωB97M-V in C-PCM": 88.3}, {"member": "HO₂⁻, as an oxidant", "ωB97M-V": 34.2, "PBE0-D3(BJ)": 36.8, "r²SCAN-D4": 31.3, "LC-ωPBE-D3(BJ)": 55.3, "CCSD(T)": 38.7, "ωB97M-V in C-PCM": 27.2}, {"member": "peracetic acid, as an oxidant", "ωB97M-V": 81.2, "PBE0-D3(BJ)": 69.8, "r²SCAN-D4": 57.3, "LC-ωPBE-D3(BJ)": 102.1, "ωB97M-V in C-PCM": 85.6}, {"member": "H₂O₂ with HF, as an oxidant", "ωB97M-V": 89.0, "PBE0-D3(BJ)": 77.6, "r²SCAN-D4": 51.1, "LC-ωPBE-D3(BJ)": 103.1, "ωB97M-V in C-PCM": 90.7}, {"member": "H₂O₂ with F⁻, as an oxidant", "ωB97M-V": 85.0, "PBE0-D3(BJ)": 66.9, "LC-ωPBE-D3(BJ)": 111.5, "ωB97M-V in C-PCM": 69.9}, {"member": "H₂O₂ with NH₃, as an oxidant", "ωB97M-V": 45.6, "PBE0-D3(BJ)": 35.7, "r²SCAN-D4": 26.1, "LC-ωPBE-D3(BJ)": 65.4, "ωB97M-V in C-PCM": 45.0}, {"member": "H₂O₂ with HCl, as an oxidant", "ωB97M-V": 85.7, "PBE0-D3(BJ)": 70.3, "r²SCAN-D4": 47.2, "LC-ωPBE-D3(BJ)": 104.4, "ωB97M-V in C-PCM": 85.5}, {"member": "peracetic acid with HF, as an oxidant", "ωB97M-V": 81.3, "PBE0-D3(BJ)": 80.0, "LC-ωPBE-D3(BJ)": 97.5, "ωB97M-V in C-PCM": 92.5}, {"member": "H₂SO₅, as an oxidant", "ωB97M-V": 91.2, "PBE0-D3(BJ)": 76.9, "r²SCAN-D4": 62.1, "LC-ωPBE-D3(BJ)": 109.2, "ωB97M-V in C-PCM": 101.2}, {"member": "ClO⁻, as an oxidant", "ωB97M-V": 33.8, "PBE0-D3(BJ)": 37.9, "r²SCAN-D4": 31.4, "LC-ωPBE-D3(BJ)": 41.6, "CCSD(T)": 38.1, "ωB97M-V in C-PCM": 32.5}]}]}